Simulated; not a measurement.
{"formula": "SrMg11Zn", "space_group": "C2/m", "property": "electric field gradients and quadrupole couplings", "method": {"name": "r²SCAN", "program": "dft", "known_error": "In our tests on 74 crystals, 83 quadrupole couplings of various elements lay typically 10% from the measured ones, and within 25% four times in five, though small ones can be far off."}, "notes": ["The gradients are for atoms at rest. Vzz is the tensor's principal value of largest size. A coupling is the size of eQVzz/h, for the isotope's tabulated quadrupole moment Q (Stone, IAEA, INDC(NDS)-0833, 2021). A site's number counts its element's sites in the structure's order."], "caution": "Some of these results are doubtful; see the notes after them.", "values": {"sites": {"Sr": {"Vzz_1e21_V_per_m2": 1.29, "asymmetry": 0.07, "isotope": "87Sr", "quadrupole_coupling_size_MHz": 9.49, "highest_NQR_line_MHz": 1.58}, "Mg1": {"Vzz_1e21_V_per_m2": -0.36, "asymmetry": 0.38, "isotope": "25Mg", "quadrupole_coupling_size_MHz": 1.73, "highest_NQR_line_MHz": 0.504}, "Mg2": {"Vzz_1e21_V_per_m2": 0.4, "asymmetry": 0.73, "isotope": "25Mg", "quadrupole_coupling_size_MHz": 1.94, "highest_NQR_line_MHz": 0.536}, "Mg3": {"Vzz_1e21_V_per_m2": -0.58, "asymmetry": 0.92, "isotope": "25Mg", "quadrupole_coupling_size_MHz": 2.81, "highest_NQR_line_MHz": 0.753}, "Mg4": {"Vzz_1e21_V_per_m2": 0.31, "asymmetry": 0.4, "isotope": "25Mg", "quadrupole_coupling_size_MHz": 1.48, "highest_NQR_line_MHz": 0.43}, "Zn": {"Vzz_1e21_V_per_m2": -1.19, "asymmetry": 0.37, "Vzz_axis": "at 33° to its shortest bond (to Mg)", "isotope": "67Zn", "quadrupole_coupling_size_MHz": 3.52, "highest_NQR_line_MHz": 1.03}}}, "structure": {"cell": {"a": 5.805, "b": 14.594, "c": 7.795, "beta": 110.38}, "sites": [["Sr", "2a", 0, 0, 0], ["Mg", "2c", 0, 0, 0.5], ["Mg", "4e", 0.25, 0.25, 0], ["Mg", "8j", 0.102, 0.3934, 0.2248], ["Mg", "8j", 0.1762, 0.175, 0.358], ["Zn", "2d", 0, 0.5, 0.5]], "relaxed_in": "r²SCAN", "starting_structure": "a calculated one from the Alexandria database"}, "ground_state": {"method": "r²SCAN", "program": "dft", "energy_above_hull_meV_per_atom": 12, "magnetic_order": "none"}, "notes_on_the_results": {"notes": ["At Zn, a coarser mesh of k-points changes the gradient by 8%.", "At Sr, Mg1, Mg2, Mg3 and Mg4, a coarser mesh of k-points may change the gradient by up to a quarter, or by 0.04 × 10²¹ V/m² where it is small.", "Where the asymmetry is near 1, Vzz's sign and axis say little."]}, "run_times": {"this_property": ["r²SCAN single point with electric field gradients, 2 runs (13 atoms): 15 s (375 k-points) and 22 s (768 k-points) on 16 vCPUs (AMD EPYC)."]}}